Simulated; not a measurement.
{"formula": "PdCuAu", "space_group": "I4mm", "property": "band gap", "method": {"name": "HSE06, without phonons or spin–orbit coupling", "program": "dft", "known_error": "In our tests HSE06 closed several narrow gaps, of up to 0.3 eV, and an optical one of 0.75 eV. A zero can also be false where the real crystal has a lower symmetry."}, "values": {"band_gap_eV": 0.0, "band_gap_with_spin_orbit_eV": null}, "structure": {"cell": {"a": 2.904, "c": 10.394}, "sites": [["Pd", "2a", 0, 0, 0], ["Cu", "2a", 0, 0, 0.3491], ["Au", "2a", 0, 0, 0.688]], "relaxed_in": "r²SCAN", "starting_structure": "a calculated one from the Alexandria database"}, "ground_state": {"method": "r²SCAN", "program": "dft", "energy_above_hull_meV_per_atom": 20, "band_gap_eV": 0.0, "band_gap_with_spin_orbit_eV": 0.0, "magnetic_order": "none"}, "notes_on_the_results": {"notes": ["HSE06 with spin–orbit coupling wasn't run, since so plain a metal would have no gap with it either."]}, "run_times": {"this_property": ["HSE06 single point with band energies (3 atoms, 486 k-points, bands at 5 k-points): 89 s on 16 vCPUs (AMD EPYC)."]}}